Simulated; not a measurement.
{"formula": "Sr3Rh2Sb3", "space_group": "Cmcm", "property": "Bader charges", "method": {"name": "r²SCAN+rVV10, with Bader's analysis of the density", "program": "our DFT code", "known_error": "In our tests on over 100 crystals, our DFT code's and VASP's mean charges of an element differed by 0.01 e in the median, and by about 0.3 e at most, in perchlorates, where our DFT code's match a calculation with all the electrons."}, "notes": ["Sites are numbered by element in the order of the structure's list, and are given only where an element's atoms differ by 0.05 e or more.", "A Bader charge is not an oxidation state: in a salt it's usually smaller, and in an alloy it also counts how the atoms share the space.", "Our own script averages the atoms' charges, and gives any maximum of the density on a bond between two like atoms of a non-metal or metalloid to those atoms.", "Electrons between the atoms, as in an electride, count as an atom's unless the density has a maximum there.", "The values leave out spin–orbit coupling."], "values": {"mean_charges_e": {"Sr": 1.35, "Rh": -0.97, "Sb": -0.7}, "charges_of_unlike_sites_e": {"Sb1": -1.26, "Sb2": -0.42}, "mean_basin_volumes_Å3": {"Sr": 19.9, "Rh": 25.7, "Sb": 33.1}}, "structure": {"cell": {"a": 4.63, "b": 11.631, "c": 15.623}, "sites": [["Sr", "4c", 0, 0.1382, 0.25], ["Sr", "8f", 0, 0.4241, 0.1091], ["Rh", "8f", 0, 0.2886, 0.5987], ["Sb", "4c", 0, 0.8351, 0.25], ["Sb", "8f", 0, 0.1423, 0.0369]], "relaxed_in": "r²SCAN+rVV10", "starting_structure": "a calculated one from the Alexandria database"}, "ground_state": {"method": "r²SCAN+rVV10", "program": "our DFT code", "energy_above_hull_meV_per_atom": 50, "magnetic_order": "none"}, "run_times": {"this_property": ["Our DFT code, r²SCAN+rVV10 single point with Bader charges (16 atoms, 288 k-points): 26 s on 16 vCPUs (AMD EPYC)."]}}